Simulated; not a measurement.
{"material": "amorphous SiO₂/largely crystalline HfO₂ with an oxide layer of Ba", "family": "dipole layers between amorphous silica and largely crystalline hafnia", "design": {"dopant": "Ba", "codopant": null, "share": 50}, "added_cations_1e14_per_cm2": {"Ba": 7.26}, "method": "Learned potentials made this structure. NEP89 quenched the two films, and PET-MAD relaxed them, and then, with every mass set to 25 u, melted the middle of the stack at 5000 K, held it at 3200 K for 4.5 ps, cooled it to 1400 K in 9 ps and then to 100 K, and relaxed it. r²SCAN at 500 eV (PAW, Γ point, dipole correction) then relaxed it for up to 12 steps, towards 0.12 eV/Å. Atoms tagged 0 stayed where the potentials put them, and those tagged 2 moved as one body. The undoped stacks' and crystalline oxides' values were calculated beforehand in the DFT code, with the same PAW files. A threshold shift is the vacuum step of a blank, which is the same stack with a layer of HfO₂, less this stack's.", "check_against_measurements": "This method missed its check: for six elements, differences between mean shifts were 0.32 V off, where 0.25 was allowed and predicting no change gives 0.44. That supports a large change's direction, and not its size. The other quantities are unchecked. No measured shift was compared for Ba.", "limits": "There is no silicon channel, gate metal or fixed charge, and the layer was put at the interface by hand. The potentials have no explicit long-range electrostatics. PET-MAD's energies favour large dipoles more than r²SCAN's do, so it probably exaggerates differences between layers. The slab's free faces can set its gap. The melt's height is fixed by an assumed volume for each oxide, which the added thickness mostly repeats.", "note": "This is one small glass. Its step scatters from glass to glass by 0.6 to 1.2 V, depending on the layer, so only the mean of many is a prediction. A state's shares are as the DFT code divides it among the atoms, and another division would give other shares.", "zero_of_the_shifts": "The blank only adds HfO₂ to HfO₂, which should shift nothing, yet its vacuum step lies 0.26 ± 0.05 V from that of the stack with no layer, for an unknown cause. So the zero of these shifts is unsure by about that much, and those from the blank were mostly more negative than the measured ones.", "threshold_shift_of_all_cells_V": {"mean": -1.329, "standard_error": 0.079, "cells": 126, "mean_from_the_stack_with_no_layer": -1.066}, "r2SCAN": {"vacuum_step_hafnia_less_silica_eV": 0.33, "slab_gap_eV": 3.246, "highest_filled_state_shares": {"Si": 0.01, "O": 0.95, "Hf": 0.02, "Ba": 0.02}, "lowest_empty_state_shares": {"Si": 0.33, "O": 0.64, "Hf": 0.0, "Ba": 0.03}, "threshold_shift_V": -2.732, "largest_force_left_eV_per_angstrom": 0.095, "dopants": {"Ba": {"effective_coordination_number": 5.78, "oxygen_bond_angstrom": 2.706, "share_of_its_oxygens_on_Si": 0.56, "share_of_its_oxygens_on_Hf": 0.53}}, "Si_O_Si_bridges": 41, "oxygens_on_one_Si": 13, "O_O_bonds": 0}, "structure_from_the_learned_potentials": {"cell_angstrom": [10.5, 10.5, 30.0], "elements": "Si O O O O O Si Si Si O O Si O O O O Si O Si O O Si Si O O O Si O O Si O O Si Si O Si O Si O O Si Si Si O O O O O Si O O O O O O O O O Si O O O Si O Si O Si O O O Si O Hf Hf Hf O O O O O O O O O O O O Hf Hf Hf O O Hf Hf Hf O Hf Hf O Hf Hf O O O O O Hf O O O Hf Hf O Hf O O O Hf O Hf O O O O O O O O Hf O O O O O O Hf Hf Hf O Hf O O O O Ba O O Ba O O Ba O Ba O O Ba Ba O Ba Ba", "tags": "1110001011101001010110000001010001111000110010010101001010110110100101012222112221122111111211222121212111221111211122122111122222122121222111221111111111111111", "positions_angstrom": [[9.417, 4.048, 15.487], [8.918, 5.241, 9.973], [3.275, 0.063, 10.586], [1.648, 9.165, 5.724], [3.771, 7.743, 5.346], [7.476, 1.032, 5.987], [9.032, 6.075, 13.264], [8.667, 5.42, 8.401], [6.591, 4.587, 16.92], [9.643, 3.104, 11.046], [4.415, 2.412, 11.28], [5.131, 8.196, 6.134], [8.714, 0.044, 14.466], [7.151, 5.95, 8.281], [3.136, 3.356, 7.29], [0.752, 1.127, 14.923], [9.757, 3.975, 6.378], [0.086, 3.996, 16.543], [4.71, 3.02, 7.262], [8.155, 4.908, 12.449], [1.331, 8.77, 11.135], [0.182, 9.459, 6.34], [2.316, 7.725, 6.043], [6.136, 0.165, 8.01], [9.752, 8.157, 6.003], [8.655, 4.036, 7.567], [6.038, 0.501, 6.45], [1.723, 2.13, 11.463], [9.465, 2.635, 5.573], [2.884, 9.001, 11.033], [4.958, 1.707, 6.324], [1.26, 6.576, 5.624], [10.224, 6.617, 6.188], [3.173, 1.373, 11.586], [10.227, 6.651, 12.344], [5.688, 2.506, 10.278], [8.188, 7.286, 13.843], [5.891, 5.716, 7.292], [1.317, 1.88, 8.591], [0.708, 3.971, 7.095], [6.829, 10.385, 9.399], [8.374, 4.133, 11.074], [0.189, 0.71, 8.75], [9.818, 6.382, 7.76], [5.09, 9.88, 14.475], [0.458, 9.828, 7.916], [9.933, 0.17, 5.625], [9.05, 2.648, 14.7], [9.016, 1.282, 6.341], [1.905, 4.314, 9.418], [6.062, 6.858, 6.118], [10.331, 0.632, 10.305], [9.345, 1.273, 7.962], [4.539, 5.926, 8.183], [3.348, 0.832, 13.103], [2.402, 7.455, 7.653], [9.856, 5.183, 14.386], [9.585, 5.311, 5.45], [0.13, 1.857, 11.374], [6.923, 3.508, 10.642], [4.741, 8.423, 7.704], [6.428, 1.033, 10.414], [9.776, 1.234, 14.314], [5.104, 2.772, 8.806], [3.682, 9.83, 13.744], [5.697, 9.625, 5.627], [1.774, 3.389, 8.16], [3.526, 7.826, 9.982], [5.662, 4.224, 6.692], [7.988, 4.597, 16.036], [3.788, 7.325, 8.46], [7.7, 9.219, 9.852], [4.424, 4.488, 24.214], [7.924, 9.741, 24.232], [6.173, 1.824, 23.117], [7.924, 0.709, 22.839], [2.728, 7.241, 20.98], [9.847, 0.302, 17.092], [6.175, 8.446, 24.601], [4.424, 3.235, 22.629], [7.927, 8.49, 22.646], [6.244, 4.574, 20.787], [9.722, 7.643, 20.95], [6.171, 5.635, 24.646], [6.17, 0.39, 24.653], [10.038, 1.196, 12.691], [6.166, 2.013, 20.94], [2.759, 6.269, 18.844], [4.442, 8.702, 20.566], [6.044, 6.017, 19.272], [6.114, 7.267, 21.02], [4.424, 0.708, 22.832], [7.851, 3.36, 20.38], [0.717, 3.367, 20.498], [4.423, 9.742, 24.229], [0.923, 0.709, 22.832], [0.923, 4.49, 24.219], [9.653, 0.909, 18.938], [4.426, 8.488, 22.645], [6.16, 0.638, 19.088], [7.922, 4.488, 24.217], [1.289, 7.654, 18.785], [2.673, 0.392, 24.65], [7.852, 1.957, 18.894], [4.324, 10.028, 19.016], [2.673, 2.298, 20.945], [2.675, 7.078, 23.126], [9.67, 3.196, 24.592], [6.208, 9.766, 20.618], [9.508, 4.463, 20.278], [4.576, 3.295, 20.508], [1.067, 8.522, 20.546], [9.676, 8.448, 24.602], [7.853, 8.446, 20.496], [9.616, 1.983, 20.942], [0.181, 8.296, 15.999], [7.924, 5.964, 22.834], [9.673, 1.827, 23.121], [2.673, 6.007, 16.908], [9.675, 7.079, 23.127], [2.675, 5.637, 24.647], [0.97, 2.143, 18.917], [8.382, 9.925, 19.331], [7.67, 7.238, 18.932], [2.74, 9.83, 20.904], [2.675, 3.196, 24.584], [0.919, 3.236, 22.635], [9.674, 0.391, 24.654], [2.674, 1.825, 23.115], [7.923, 3.236, 22.632], [0.659, 10.252, 19.677], [9.673, 5.636, 24.647], [0.925, 5.961, 22.833], [1.55, 4.789, 19.416], [0.924, 8.487, 22.645], [0.992, 10.098, 16.195], [0.923, 9.743, 24.228], [6.174, 7.079, 23.125], [6.172, 3.194, 24.586], [2.614, 0.703, 19.395], [4.499, 7.411, 18.982], [4.237, 4.802, 19.224], [4.425, 5.961, 22.828], [2.674, 8.449, 24.599], [4.434, 8.761, 16.778], [2.529, 9.33, 14.788], [7.187, 4.416, 18.486], [9.22, 9.098, 12.132], [6.376, 10.479, 17.247], [2.4, 0.238, 17.412], [2.678, 3.346, 16.992], [3.662, 8.774, 12.457], [0.937, 6.381, 10.155], [5.564, 3.488, 16.388], [5.996, 6.089, 17.097], [1.559, 6.794, 14.69], [6.46, 1.464, 15.162], [4.407, 1.988, 18.973], [9.844, 5.948, 18.229], [8.15, 8.649, 16.225]]}, "structure_after_r2SCAN": {"cell_angstrom": [10.5, 10.5, 30.0], "elements": "Si O O O O O Si Si Si O O Si O O O O Si O Si O O Si Si O O O Si O O Si O O Si Si O Si O Si O O Si Si Si O O O O O Si O O O O O O O O O Si O O O Si O Si O Si O O O Si O Hf Hf Hf O O O O O O O O O O O O Hf Hf Hf O O Hf Hf Hf O Hf Hf O Hf Hf O O O O O Hf O O O Hf Hf O Hf O O O Hf O Hf O O O O O O O O Hf O O O O O O Hf Hf Hf O Hf O O O O Ba O O Ba O O Ba O Ba O O Ba Ba O Ba Ba", "tags": "1110001011101001010110000001010001111000110010010101001010110110100101012222112221122111111211222121212111221111211122122111122222122121222111221111111111111111", "positions_angstrom": [[9.705, 3.797, 15.564], [8.922, 5.151, 9.962], [3.299, -0.02, 10.613], [1.648, 9.165, 5.724], [3.771, 7.743, 5.346], [7.476, 1.032, 5.987], [9.14, 5.845, 13.344], [8.667, 5.42, 8.401], [6.944, 4.236, 17.126], [9.65, 2.992, 11.093], [4.398, 2.336, 11.297], [5.131, 8.196, 6.134], [8.961, -0.282, 14.592], [7.151, 5.95, 8.281], [3.136, 3.356, 7.29], [0.954, 0.783, 14.986], [9.757, 3.975, 6.378], [0.514, 3.875, 16.455], [4.71, 3.02, 7.262], [8.167, 4.806, 12.46], [1.378, 8.697, 11.215], [0.182, 9.459, 6.34], [2.316, 7.725, 6.043], [6.136, 0.165, 8.01], [9.752, 8.157, 6.003], [8.655, 4.036, 7.567], [6.038, 0.501, 6.45], [1.741, 2.002, 11.557], [9.465, 2.635, 5.573], [2.932, 8.925, 11.088], [4.958, 1.707, 6.324], [1.26, 6.576, 5.624], [10.224, 6.617, 6.188], [3.201, 1.246, 11.662], [10.275, 6.463, 12.381], [5.668, 2.452, 10.288], [8.362, 7.024, 14.066], [5.891, 5.716, 7.292], [1.317, 1.88, 8.591], [0.708, 3.971, 7.095], [6.819, 10.33, 9.401], [8.393, 4.041, 11.084], [0.189, 0.71, 8.75], [9.818, 6.382, 7.76], [5.177, 9.702, 14.556], [0.458, 9.828, 7.916], [9.933, 0.17, 5.625], [9.262, 2.336, 14.956], [9.016, 1.282, 6.341], [1.923, 4.308, 9.419], [6.062, 6.858, 6.118], [10.355, 0.577, 10.31], [9.345, 1.273, 7.962], [4.539, 5.926, 8.183], [3.411, 0.646, 13.152], [2.402, 7.455, 7.653], [9.992, 4.816, 14.313], [9.585, 5.311, 5.45], [0.14, 1.741, 11.449], [6.928, 3.432, 10.643], [4.741, 8.423, 7.704], [6.392, 0.972, 10.41], [9.971, 0.953, 14.431], [5.104, 2.772, 8.806], [3.78, 9.632, 13.806], [5.697, 9.625, 5.627], [1.774, 3.389, 8.16], [3.538, 7.786, 9.981], [5.662, 4.224, 6.692], [8.378, 4.391, 16.295], [3.788, 7.325, 8.46], [7.748, 9.19, 9.811], [4.682, 3.988, 24.451], [8.182, 9.24, 24.469], [6.432, 1.323, 23.354], [8.182, 0.208, 23.077], [2.988, 6.764, 21.208], [10.092, -0.064, 17.267], [6.434, 7.946, 24.838], [4.683, 2.734, 22.866], [8.186, 7.989, 22.884], [6.511, 4.077, 20.995], [9.976, 7.166, 21.184], [6.43, 5.135, 24.884], [6.429, -0.111, 24.89], [10.072, 1.075, 12.778], [6.419, 1.516, 21.166], [3.019, 5.812, 19.116], [4.691, 8.229, 20.799], [6.301, 5.558, 19.503], [6.37, 6.78, 21.247], [4.682, 0.207, 23.069], [8.113, 2.865, 20.628], [0.99, 2.862, 20.738], [4.681, 9.242, 24.466], [1.182, 0.208, 23.07], [1.182, 3.989, 24.457], [9.91, 0.438, 19.155], [4.684, 7.987, 22.883], [6.413, 0.151, 19.322], [8.18, 3.987, 24.455], [1.508, 7.145, 19.05], [2.932, -0.108, 24.887], [8.097, 1.482, 19.122], [4.561, 9.561, 19.234], [2.931, 1.788, 21.153], [2.934, 6.577, 23.364], [9.928, 2.696, 24.83], [6.458, 9.284, 20.837], [9.778, 3.952, 20.537], [4.838, 2.804, 20.74], [1.316, 8.052, 20.788], [9.935, 7.948, 24.84], [8.114, 7.973, 20.737], [9.884, 1.476, 21.161], [0.466, 7.939, 16.229], [8.182, 5.463, 23.071], [9.931, 1.326, 23.358], [2.987, 5.6, 17.17], [9.933, 6.579, 23.365], [2.934, 5.136, 24.884], [1.21, 1.689, 19.111], [8.642, 9.447, 19.545], [7.939, 6.779, 19.174], [2.986, 9.357, 21.121], [2.933, 2.696, 24.822], [1.177, 2.735, 22.872], [9.933, -0.109, 24.891], [2.932, 1.325, 23.353], [8.181, 2.736, 22.869], [0.919, 9.766, 19.866], [9.932, 5.136, 24.884], [1.184, 5.46, 23.07], [1.828, 4.287, 19.652], [1.182, 7.986, 22.883], [1.222, 9.762, 16.301], [1.182, 9.242, 24.465], [6.433, 6.578, 23.363], [6.431, 2.694, 24.824], [2.852, 0.213, 19.593], [4.756, 6.957, 19.198], [4.495, 4.334, 19.471], [4.683, 5.461, 23.066], [2.932, 7.948, 24.837], [4.612, 8.343, 16.93], [2.666, 9.026, 14.832], [7.498, 3.99, 18.689], [9.264, 8.894, 12.297], [6.613, 9.97, 17.472], [2.637, -0.21, 17.566], [3.03, 2.955, 17.263], [3.783, 8.661, 12.451], [0.941, 6.356, 10.22], [5.96, 3.137, 16.524], [6.28, 5.7, 17.333], [1.72, 6.261, 15.047], [6.737, 1.023, 15.456], [4.677, 1.533, 19.174], [10.089, 5.436, 18.537], [8.451, 8.225, 16.568]]}, "run_times": ["melt and quench of 2 cells with the learned potential PET-MAD, 64 runs (160 atoms): 2,282 to 7,462 s each on 4 vCPUs (AMD EPYC, Intel Xeon).", "r²SCAN relaxation, 126 runs (160 atoms): 100 to 864 s each on 16 vCPUs (AMD EPYC, Intel Xeon).", "HSE06 single point, 4 runs (160 atoms): 441 to 710 s each on 16 vCPUs (AMD EPYC, Intel Xeon)."]}